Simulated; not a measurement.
{"formula": "Pb2O3", "space_group": "Pnma", "property": "elastic stiffness", "method": {"name": "r²SCAN, from the stresses under strains of about 1% with the atoms relaxed, at 0 K", "program": "dft", "known_error": "In our tests of r²SCAN on semiconductors and insulators without moments, the bulk modulus was typically 6% from the measured one (167 crystals), and the shear modulus 4%, mostly too high (57)."}, "notes": ["The constants are the independent ones, in Voigt's notation, with x along a and y in the plane of a and b.", "The first three moduli are a polycrystal's, as Hill's means of Reuss's and Voigt's bounds, and they give the sound speeds and the Debye temperature. The hydrostatic bulk modulus is a single crystal's, in the limit of zero pressure. The minimum conductivity is Cahill's estimate of what vibrations alone would carry in the same solid fully disordered, at high temperature, and isn't the crystal's.", "An elastically stable crystal can still have unstable vibrations.", "The values leave out spin–orbit coupling."], "caution": "The crystal's structure or ground state is in some doubt; see the notes after the results.", "values": {"bulk_modulus_GPa": 126, "shear_modulus_GPa": 46.9, "young_modulus_GPa": 125, "poisson_ratio": 0.33, "elastically_stable": true, "elastic_constants_GPa": {"C11": 186, "C12": 90.6, "C13": 102, "C22": 185, "C23": 103, "C33": 174, "C44": 44.4, "C55": 50.4, "C66": 59.7}, "density_g_per_cm3": 10.2, "hydrostatic_bulk_modulus_GPa": 126, "bulk_modulus_bounds_GPa": [126, 126], "shear_modulus_bounds_GPa": [46.3, 47.6], "universal_anisotropy_index": 0.14, "bulk_over_shear_modulus": 2.69, "young_moduli_along_x_y_z_GPa": [119, 117, 98.4], "linear_compressibilities_along_x_y_z_per_TPa": [2.64, 2.65, 2.64], "longitudinal_sound_speed_km_per_s": 4.29, "transverse_sound_speed_km_per_s": 2.14, "mean_sound_speed_km_per_s": 2.4, "debye_temperature_K": 290, "minimum_lattice_thermal_conductivity_W_per_m_K": 0.78}, "measured": ["Measured on Pb2O3 (P21/c): density 10.05 g/cm³ (298 K).", "Measured on Pb2O3 (monoclinic, P21/c): density 10.05 g/cm³."], "structure": {"cell": {"a": 6.019, "b": 8.48, "c": 5.877}, "sites": [["Pb", "4a", 0, 0, 0], ["Pb", "4c", 0.0369, 0.25, 0.4972], ["O", "4c", 0.4715, 0.25, 0.5945], ["O", "8d", 0.1974, 0.5427, 0.6909]], "relaxed_in": "r²SCAN", "starting_structure": "a calculated one from the Open Quantum Materials Database"}, "ground_state": {"method": "r²SCAN", "program": "dft", "energy_above_hull_meV_per_atom": 59, "magnetic_order": "none"}, "notes_on_the_results": {"notes": ["The remaining notes are on the crystal's structure and ground state.", "Another structure of this formula, one from the Materials Project in space group P2_1/c, lies 50 meV per atom below the crystal.", "At its size, the gap in r²SCAN is typically 20 to 40% too narrow, by our tests, and can be under half the real one."]}, "run_times": {"this_property": ["r²SCAN relaxation in a fixed cell for the elastic constants, 7 runs (20 atoms, 200 k-points): from 18 s (2 steps) to 48 s (6 steps) on 16 vCPUs, summing to 4.2 min.", "r²SCAN single point for the elastic constants (20 atoms, 200 k-points): 9 s on 16 vCPUs (AMD EPYC).", "Together these used 69 vCPU-minutes."]}}